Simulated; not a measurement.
{"formula": "PdCu5", "space_group": "C2/m", "property": "Bader charges", "method": {"name": "r²SCAN, with Bader's analysis of the density", "program": "our DFT code", "known_error": "In our tests on over 100 crystals, our DFT code's and VASP's mean charges of an element differed by 0.01 e in the median, and by about 0.3 e at most, in perchlorates, where our DFT code's match a calculation with all the electrons."}, "notes": ["A Bader charge is not an oxidation state: in a salt it's usually smaller, and in an alloy it also counts how the atoms share the space.", "Our own script averages the atoms' charges, and gives any maximum of the density on a bond between two like atoms of a non-metal or metalloid to those atoms.", "Electrons between the atoms, as in an electride, count as an atom's unless the density has a maximum there."], "values": {"mean_charges_e": {"Pd": -0.41, "Cu": 0.08}, "mean_basin_volumes_Å3": {"Pd": 15.6, "Cu": 11.4}}, "structure": {"cell": {"a": 8.109, "b": 3.639, "c": 5.169, "beta": 108.13}, "sites": [["Pd", "2a", 0, 0, 0], ["Cu", "2c", 0, 0, 0.5], ["Cu", "4i", 0.3286, 0, 0.6596], ["Cu", "4i", 0.3345, 0, 0.1747]], "relaxed_in": "r²SCAN", "starting_structure": "a calculated one from the Alexandria database"}, "ground_state": {"method": "r²SCAN", "program": "our DFT code", "energy_above_hull_meV_per_atom": 6, "magnetic_order": "none"}, "run_times": {"this_property": ["Our DFT code, r²SCAN single point with Bader charges (6 atoms, 1,280 k-points): 34 s on 4 vCPUs (AMD EPYC)."]}}